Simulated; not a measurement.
{"formula": "TiRh", "space_group": "P4/mmm", "property": "relaxed structure and ground state", "method": {"name": "PBE0", "program": "dft", "in_general": "The crystal is relaxed with density functional theory in a plane-wave PAW code, using PBE0, a hybrid functional with a quarter of exact exchange, with spin. DFT starts from a learned potential's guess (PET-MAD or PET-OMat) where that lies near the starting structure, and from the starting structure too where the guess goes far. A few collinear magnetic orders are tried wherever a moment survives, and the relaxation keeps the starting symmetry unless such an order lowers it. All this is at 0 K, for perfectly ordered crystals, without zero-point energy, spin–orbit coupling, a Hubbard U or long-range dispersion forces. Here r²SCAN relaxes each crystal first and searches its magnetic orders. PBE0 then relaxes it again on a coarser k-mesh, and its energy is corrected to the usual mesh by the change that r²SCAN shows between the two. In HSE06, where we tested it, that leaves an error of about 2 meV per atom in an insulator, and up to 20 in a metal. Where both functionals give a crystal no moments and a gap of over 0.15 eV, and r²SCAN shows that the coarser mesh displaces its structure, that is corrected in the same way."}, "notes": ["PBE0 began from r²SCAN's result, and ran on a coarser k-mesh. Its energy is corrected to the usual mesh by the change that r²SCAN shows between the two, which in a metal leaves it uncertain by 5 to 20 meV per atom."], "structure": {"cell": {"a": 2.918, "c": 3.434}, "sites": [["Ti", "1a", 0, 0, 0], ["Rh", "1d", 0.5, 0.5, 0.5]], "relaxed_in": "PBE0", "starting_structure": "a calculated one from the Materials Project", "before_relaxation": {"space_group": "P4/mmm", "cell": {"a": 2.941, "c": 3.411}, "sites": [["Ti", "1a", 0, 0, 0], ["Rh", "1d", 0.5, 0.5, 0.5]]}}, "values": {"volume_Å3_per_atom": 14.62, "density_g_per_cm3": 8.56, "band_gap_eV": 0.0, "magnetic_order": "antiferromagnetic", "net_spin_moment_μB_per_formula_unit": 0.0, "largest_atomic_spin_moment_μB": 0.23}, "notes_on_the_results": {"notes": ["Relaxed TiRh: space group P4/mmm, 2 atoms in the primitive cell, 14.62 Å³ per atom, 8.56 g/cm³", "Neighbours: Ti has 8 Rh at 2.68 Å and 6 Ti (4 at 2.92 and 2 at 3.43 Å). Rh has 8 Ti at 2.68 Å and 4 Rh at 2.92 Å [cuboctahedron].", "Formation energy: −0.912 eV per atom, from ω-Ti (space group P6/mmm; PBE0 puts this form 12 meV per atom lower than hcp Ti) and fcc Rh (space group Fm-3m).", "Magnetism: undecided, since the lowest states are too close to rank with confidence. The results here are for one of them, which is antiferromagnetic, with no net moment. That doubt is from r²SCAN's search. Spins are parallel out to 2.92 Å, and opposed in all of the Ti–Ti pairs at 3.43 Å and in none at 4.13 Å. The spins form alternating (001) layers, 3.4 Å apart. The moments within atomic spheres, whose radii are about 0.4 of each atom's shortest bond and so grow with it, are Ti ±0.23 μB. This order is the lowest that a search in r²SCAN found from seven collinear starts. In r²SCAN itself, the best order with opposed spins lies 2.3 meV per Ti below parallel spins.", "r²SCAN had relaxed the crystal to 14.72 Å³ per atom.", "Band gap (PBE0): none, so it is a metal."]}, "run_times": {"this_calculation": ["r²SCAN single point, 14 runs: from 3 s (2 atoms, 288 k-points, spin-polarised) to 17 s (4 atoms, 3,584 k-points, spin-polarised) on 4 vCPUs, summing to 1.7 min.", "r²SCAN relaxation, 3 runs (5 steps): from 8 s (2 atoms, 2,880 k-points) to 33 s (4 atoms, 3,388 k-points, spin-polarised) on 4 vCPUs, summing to 54 s.", "r²SCAN relaxation, 2 runs (2 atoms, 6,776 k-points, spin-polarised, 4 steps): 9 to 13 s each on 16 vCPUs (Intel Xeon).", "PBE0 single point, 2 runs: 85 s (2 atoms, 2,028 k-points) and 17 min (4 atoms, 1,014 k-points, spin-polarised) on 16 vCPUs (AMD EPYC).", "PBE0 relaxation, 2 runs: 3.7 min (2 atoms, 2,028 k-points, 5 steps) and 44 min (4 atoms, 1,014 k-points, spin-polarised, 6 steps) on 16 vCPUs (AMD EPYC).", "Together these used 18 vCPU-hours."]}}